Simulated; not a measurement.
{"formula": "CoSc2TiO6", "space_group": "R3", "property": "magnetic ground state among collinear orders", "method": {"name": "r²SCAN+U (U = 2.3 eV on Co and 1.4 eV on Ti)", "program": "dft", "known_error": "On oxides and halides with a U in our tests, it told rightly whether a magnet has a net moment or is an antiferromagnet in 158 of 184, missed measured ordered moments by 0.3 μB on average, and gave an order to 10 of 11 that really have none. Its competing phases and elements may have used any of our builds. Put on one zero, their energies agreed within 0.13 meV per atom in nine of ten, but about one magnetic run in fifty ended in another state."}, "notes": ["The moments are spins alone, and a site's is that within a sphere whose radius is about 0.4 of its atom's shortest bond.", "A label such as O1 counts that element's sites, in the structure's order.", "In our tests on oxides, the gap in r²SCAN with a U missed measured ones by 0.5 eV on average, and was about as often too wide as too narrow."], "caution": "Some of these results are doubtful; see the notes after them.", "values": {"magnetic_order": "antiferromagnetic", "kind_of_order_is_decided_in_this_method": true, "net_moment_μB_per_formula_unit": 0.0, "site_moments_μB": {"Co": [2.57, -2.57], "O1": [0.04, -0.04]}, "list_of_orders": [{"order": "the ground state's order (spins opposed in none of the Co–Co pairs at 5.22 Å and all at 5.56 Å)", "energy_meV_per_magnetic_atom": -0.9}, {"order": "spins opposed in 2/3 of the Co–Co pairs at 5.22 Å and 1/3 at 5.56 Å", "energy_meV_per_magnetic_atom": -0.4}, {"order": "spins opposed in 2/3 of the Co–Co pairs at 5.22 Å and 2/3 at 5.56 Å", "energy_meV_per_magnetic_atom": -0.4}, {"order": "parallel spins", "energy_meV_per_magnetic_atom": 0}]}, "structure": {"cell": {"a": 5.218, "c": 14.017}, "sites": [["Co", "3a", 0, 0, 0], ["Sc", "3a", 0, 0, 0.2162], ["Sc", "3a", 0, 0, 0.7144], ["Ti", "3a", 0, 0, 0.5065], ["O", "9b", 0.0029, 0.7104, 0.6072], ["O", "9b", 0.0066, 0.3671, 0.7787]], "relaxed_in": "r²SCAN+U (U = 2.3 eV on Co and 1.4 eV on Ti)", "starting_structure": "a calculated one from the Alexandria database"}, "ground_state": {"method": "r²SCAN+U", "program": "dft", "energy_above_hull_meV_per_atom": 22}, "notes_on_the_results": {"notes": ["By their coarse meshes of k-points, the list's energies can be several meV off.", "The lowest orders that were compared lie within 1 meV per magnetic atom of each other, so in this method the crystal would order only below about 10 K, if at all, unless other pairs of spins couple more strongly.", "Spins are parallel out to 5.22 Å, and opposed in all of the Co–Co pairs at 5.56 Å and in all at 7.62 Å. The spins form alternating (001) layers, 4.7 Å apart.", "This is the lowest state found from five collinear starts. The list's distances and energies, per Co, are from rougher runs with fewer k-points, on the structure relaxed from parallel spins. With the full k-points, and relaxed only where that promised a gain, this state lies 0.9 meV per Co below parallel spins. Relaxing this order promised next to no gain, so its structure is the one to which the parallel start relaxed. The list leaves out the state without moments, which lies at +2528.", "The electrons with a U may settle in several states, and this is the lowest that a search found in this cell."]}}